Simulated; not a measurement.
{"formula": "Y5Ru2Au", "space_group": "I4/mcm", "property": "orbital make-up of the electronic states", "method": {"name": "r²SCAN, with Löwdin's projections of the states", "program": "our DFT code", "known_error": "In our tests on 61 crystals, our DFT code and VASP agreed within 0.05 eV on a centre and 1 point on a share nine times in ten, but another choice of orbitals often changes a share by 10 to 60% of itself, and typically moves a centre by 0.1 eV, or by 0.3 for an early metal's d and 0.7 for a metal's p."}, "notes": ["Our DFT code projects the states on free atoms' orbitals, made orthogonal by Löwdin's method, and our own script averages over energy, so counts and shares are approximate.", "A shell's centre is the mean energy of the middle 80% of its filled states, over all its element's atoms, and its marks are the means around their 10% and 90% points. Its count includes its share of the bonds, so a formally empty shell has one too.", "Energies are from the Fermi level, and states are counted down to −12 eV, or −17 for Y 4d. A shell may have gaps between its marks, so its centre is a mean and needn't be a level. Weight in a distant band can pull a mark far out, and the centre too.", "Densities of states are of both spins, and are converged to about 5%, except beside narrow peaks and in dips. Those at the Fermi level are averaged over about 0.1 eV, so beside a steep edge they take in its tail.", "The rest of the states lies in shells that aren't named, such as most elements' outer s, or in no orbital, as between the atoms. Most metals' empty p shells aren't projected on, so their neighbours' counts and shares take in part of that weight.", "The d shell of Y is wide enough to take in part of the neighbours' states, so its weight in the filled states and at the Fermi level can be too high.", "These states are calculated without spin–orbit coupling, which would split Au 5d."], "values": {"filled_shells": {"Y 4d": {"electrons_per_atom": 2.0, "centre_eV": -1.81, "lower_mark_eV": -3.8, "upper_mark_eV": -0.2}, "Ru 4d": {"electrons_per_atom": 7.6, "centre_eV": -1.91, "lower_mark_eV": -2.8, "upper_mark_eV": -0.9}, "Au 5d": {"electrons_per_atom": 9.6, "centre_eV": -4.82, "lower_mark_eV": -4.9, "upper_mark_eV": -4.6}}, "states_at_the_fermi_level_per_eV_per_atom": 0.79, "mean_states_per_eV_per_atom_in_ranges_from_the_fermi_level": {"−1.5 to 0 eV": 0.85, "−0.3 to 0 eV": 0.83, "0 to 0.3 eV": 0.76, "0 to 1.5 eV": 0.97}, "shares_at_the_fermi_level_percent": {"Y 4d": 65, "Ru 4d": 10, "Au 5d": 1, "the rest": 24}, "states_at_the_fermi_level_per_eV_per_atom_of_its_element": {"Y 4d": 0.82, "Ru 4d": 0.33, "Au 5d": 0.056}}, "structure": {"cell": {"a": 7.582, "c": 13.499}, "sites": [["Y", "4c", 0, 0, 0], ["Y", "16l", 0.1657, 0.6657, 0.1364], ["Ru", "8h", 0.3636, 0.8636, 0], ["Au", "4a", 0, 0, 0.25]], "relaxed_in": "r²SCAN", "starting_structure": "a calculated one from the Alexandria database"}, "ground_state": {"method": "r²SCAN", "program": "our DFT code", "energy_above_hull_meV_per_atom": 11, "magnetic_order": "none"}, "notes_on_the_results": {"notes": ["Within 1.5 eV of the Fermi level the density of states, per eV and atom and averaged over about 0.1 eV, is highest (1.40) at +0.85 eV. Within 1.5 eV of the Fermi level it is lowest (0.56) at −0.65 eV."]}, "run_times": {"this_property": ["Our DFT code, r²SCAN single point with density of states (16 atoms, 6×6×6 k-mesh, 10×10×10 k-mesh for the density of states): 48 s on 16 vCPUs (AMD EPYC)."]}}